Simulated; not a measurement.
{"material": "amorphous Hf₄₁Ta₃₇Ge₂₂ oxide", "nominal_atomic_percent": {"Ge": 6.91, "Hf": 12.87, "O": 68.6, "Ta": 11.62}, "how_its_cells_were_made": "The learned potential PET-MAD-S 1.6 cooled 6 melts of about 102 atoms (starting temperature 4200 to 4500 K) at 93 to 99 K/ps, with its pressure corrected to DFT's, to 45% of their starting temperature, and then to 300 K in a few ps. VASP, in r²SCAN+rVV10 without spin, then relaxed each glass's atoms and volume at 0 K. Springs kept the hot anions from pairing. So fast a quench leaves more disorder than a real glass has, and the composition may really crystallise or unmix.", "cell": "Number 6 of 6. One cell's values scatter about the glass's.", "atoms_in_the_cell": {"Ge": 7, "Hf": 13, "O": 70, "Ta": 12}, "structure": {"method": "A learned potential's quench, last relaxed in r²SCAN+rVV10 by our DFT code.", "cubic_cell_side_angstrom": 10.937, "positions_angstrom": {"Ge": [[2.95, 9.83, 2.13], [10.67, 10.21, 7.43], [5.9, 5.45, 7.22], [9.54, 3.24, 10.66], [9.91, 9.58, 1.21], [7.13, 9.58, 10.51], [5.23, 0.5, 3.56]], "Hf": [[8.14, 1.25, 1.66], [5.02, 9.44, 6.52], [4.54, 0.99, 9.11], [7.82, 8.01, 7.73], [5.86, 5.46, 4.05], [1.97, 8.29, 4.81], [3.49, 6.84, 2.26], [10.83, 10.67, 4.15], [2.63, 2.67, 0.29], [8.69, 4.79, 2.85], [4.53, 8.54, 10.01], [2.84, 5.09, 5.58], [5.5, 3.66, 1.16]], "O": [[10.12, 6.13, 3.66], [1.97, 10.57, 0.73], [10.74, 0.45, 8.78], [4.61, 1.66, 4.66], [1.86, 4.13, 4.15], [5.61, 8.52, 8.21], [1.55, 9.96, 3.27], [4.19, 0.19, 2.22], [6.5, 7.94, 10.76], [3.67, 3.37, 1.81], [10.85, 8.55, 4.78], [1.05, 9.22, 8.51], [6.5, 1.9, 1.09], [2.58, 4.27, 10.15], [3.55, 8.52, 0.9], [8.97, 0.06, 6.93], [1.57, 7.17, 3.12], [3.21, 9.01, 6.16], [5.77, 10.14, 4.66], [5.01, 0.35, 7.12], [10.73, 9.45, 10.6], [7.15, 1.69, 5.93], [8.92, 1.54, 10.42], [8.71, 9.59, 4.15], [0.64, 10.63, 6.05], [10.38, 5.98, 8.19], [10.03, 8.15, 2.16], [6.96, 6.23, 8.4], [6.13, 4.9, 10.65], [4.18, 6.6, 9.91], [1.69, 4.45, 7.59], [8.14, 10.1, 0.92], [5.14, 5.75, 2.12], [1.75, 6.63, 5.87], [8.77, 7.46, 9.58], [8.96, 3.12, 1.38], [0.85, 1.51, 4.07], [4.79, 4.06, 5.3], [7.02, 0.74, 3.34], [8.7, 4.51, 9.79], [10.85, 6.87, 0.01], [8.68, 7.17, 6.07], [8.0, 9.98, 9.06], [7.17, 9.38, 6.38], [6.67, 1.42, 8.75], [9.79, 3.26, 3.78], [4.54, 2.34, 10.54], [6.42, 3.8, 7.25], [7.6, 6.58, 3.6], [6.06, 6.53, 5.87], [1.64, 6.9, 9.0], [4.1, 5.5, 7.43], [8.41, 5.89, 1.14], [0.07, 3.34, 9.72], [7.86, 4.28, 4.99], [1.04, 2.35, 1.45], [3.33, 10.05, 9.29], [4.08, 2.52, 7.73], [9.1, 2.66, 7.66], [10.46, 3.9, 6.12], [2.31, 1.36, 9.58], [3.63, 8.65, 3.36], [10.79, 4.63, 1.9], [10.06, 0.12, 2.14], [5.58, 10.38, 10.42], [9.22, 1.1, 4.7], [9.83, 8.66, 7.72], [2.09, 5.97, 1.11], [6.77, 3.99, 2.79], [3.87, 6.2, 4.24]], "Ta": [[2.93, 5.6, 8.98], [1.49, 10.61, 9.84], [7.6, 6.0, 10.43], [8.9, 2.9, 5.58], [8.43, 1.04, 8.57], [5.29, 2.46, 6.35], [0.7, 3.07, 3.16], [10.8, 7.66, 9.24], [10.81, 4.23, 7.95], [0.38, 6.42, 1.81], [7.68, 10.81, 5.2], [9.16, 7.6, 4.37]]}}, "density": {"method": "The volume that VASP's r²SCAN+rVV10 gave after the learned potential's quench.", "known_error": "It was 4% from the measured density (root mean square) in 45 oxide glasses and dense films.", "g_per_cm3": 7.77}, "thermal_conductivity": {"method": "Calculated by the harmonic theory of Allen and Feldman, in r²SCAN+rVV10 without spin, by our plane-wave PAW DFT code. That relaxed the cell's atoms again at its volume, to 0.003 eV/Å, and found its force constants by perturbation theory, at 500 eV and Γ. They were interpolated to 4×4×4 wavevectors, with the long-ranged forces of the Born charges. A mode's diffusivity sums its couplings to the others by the heat flux, and we gave that sum's delta function a Gaussian's standard deviation of 1.1 meV, which is four spacings of the lower half of the modes. The modes have Bose–Einstein statistics, and the structure is frozen at every temperature. Anharmonicity, the long free paths of sound waves, any electrons' heat and a film's interfaces are left out.", "known_error": "It usually reads low, and it failed its check on films. For about 55 bulk oxide glasses at room temperature, it gave a median 0.8 of the measured value, and 0.65 to 1.1 for eight in ten. About a quarter of those were measured as diffusivities, which we multiplied by our own heat capacities. For 19 oxide and nitride films the median was 0.8 too, but that range was 0.5 to 1.6, and it predicted the changes between one laboratory's films no better than assuming none. In–Zn and In–Ga–Zn oxides read 0.45 to 0.75, and no oxide of Hf or Zr could be checked. Other temperatures are nearly unchecked, and the cold values can be much lower still, as Si₃N₄'s was at 100 K.", "at_300_k_w_per_m_k": 0.728, "along_x_y_and_z_at_300_k_w_per_m_k": [0.74, 0.698, 0.744], "by_temperature_w_per_m_k": {"100 K": 0.381, "150 K": 0.508, "200 K": 0.603, "250 K": 0.674, "300 K": 0.728, "400 K": 0.798, "500 K": 0.838, "600 K": 0.864}}, "dielectric_response": {"method": "Perturbation theory in r²SCAN+rVV10 by our DFT code, on a shifted 2×2×2 mesh, with the ions' part from the harmonic modes at Γ. One soft mode can dominate that part in a cell.", "known_error": "These weren't themselves checked against measurements. In 356 oxide cells both constants were a median 2% above those of a method in VASP, whose static constant erred by about 25% against measured oxides. That one was 1.6 to 1.8 times too high for five of nine films with much La or Zr, and only 0.4 to 0.6 of the four highest measured constants, those of Nb₂O₅, SrTa₂O₆, LaLuO₃ and a bismuth borate.", "electronic_dielectric_constant": 4.15, "static_dielectric_constant": 18.1, "mean_born_charges_e": {"Ge": 3.67, "Hf": 5.12, "O": -2.32, "Ta": 5.84}}, "run_times": ["r²SCAN+rVV10 relaxation, perturbation theory with a field and Allen–Feldman sums in our DFT code (102 atoms): 806 s on 16 vCPUs (AMD EPYC)."]}